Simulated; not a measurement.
{"formula": "CaCuScSeS2", "space_group": "Cmcm", "property": "elastic stiffness", "method": {"name": "r²SCAN, from the stresses under strains of about 1% with the atoms relaxed, at 0 K", "program": "dft", "known_error": "In our tests of r²SCAN on semiconductors and insulators without moments, the bulk modulus was typically 6% from the measured one (167 crystals), and the shear modulus 4%, mostly too high (57)."}, "notes": ["The constants are the independent ones, in Voigt's notation, with x along a and y in the plane of a and b.", "The remaining notes are on the crystal's structure and ground state.", "r²SCAN puts Cu's and Ag's filled d levels too high, so such a compound's gap is typically 0.6 to 1.1 eV too narrow, and can close."], "structure": {"cell": {"a": 3.777, "b": 12.76, "c": 10.043}, "sites": [["Ca", "4c", 0, 0.2313, 0.25], ["Cu", "4c", 0, 0.5256, 0.25], ["Sc", "4a", 0, 0, 0], ["Se", "4c", 0, 0.9073, 0.25], ["S", "8f", 0, 0.3691, 0.5677]], "relaxed_in": "r²SCAN", "starting_structure": "a calculated one from the Open Quantum Materials Database"}, "values": {"bulk_modulus_GPa": null, "shear_modulus_GPa": null, "young_modulus_GPa": null, "poisson_ratio": null, "elastically_stable": false, "elastic_constants_GPa": {"C11": 156, "C12": 40.0, "C13": 24.6, "C22": 98.6, "C23": 26.2, "C33": 107, "C44": -14.4, "C55": 36.6, "C66": 43.4}, "density_g_per_cm3": 4.0}, "ground_state": {"method": "r²SCAN", "program": "dft", "energy_above_hull_meV_per_atom": 33, "magnetic_order": "none"}, "notes_on_the_results": {"notes": ["The crystal is mechanically unstable, and has no moduli: the strain ε₄ lowers its energy."]}, "run_times": {"this_property": ["r²SCAN relaxation in a fixed cell for the elastic constants, 7 runs (12 atoms, 96 k-points): from 11 s (2 steps) to 19 s (5 steps) on 16 vCPUs (AMD EPYC), summing to 1.8 min."]}}